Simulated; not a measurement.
{"material": "Fm-3m ThN(111) on P2₁/c Co₂Al₉(101)", "family": "joints between two conductors", "design": {"substrate": "Co2Al9", "film": "ThN", "fit": 1}, "method": "One abrupt interface between two stoichiometric slabs in vacuum, at 0 K, with the film strained to the substrate. Indices are on the axes of each space group's standard setting. Each crystal was relaxed beforehand in r²SCAN+rVV10 in VASP. The learned potential PET-MAD ranked its faces and endings, and with D3 chose the arrangement, and but for magnetic metals and some other magnets set the film's thinning and inner displacements and each slab's far face, which DFT holds as they are. r²SCAN+rVV10 in our DFT code (PAW, 480 eV, dipole correction) relaxed up to 6 Å on each side of the interface, and the same atoms of each slab alone, for up to three pairs of endings. The values are those of the pair with the highest work of separation less the cost of its two cuts, which is the potential's less what the bare slabs gain in DFT. That pair's bare substrate is then looked up in a table, made once beforehand, of the slabs that this library's calculations relaxed for the same cut of that face. The lowest in the same cell and on the same k-mesh is taken, unless one on another mesh, or in a smaller cell that tiles this one, is clearly lower. Any with more paired anions is passed over. The table's slab is run as it stands, in this cell and on this k-mesh, and here it's 0.27 J/m² lower than the search's own. So the work of separation, the substrate's bare levels and the contact potential are that slab's. The bare film is the search's own, and may not be its lowest.", "check_against_measurements": {"summary": "The works were compared with published values for 30 pairs. The 6 pairs of solid elements, whose values rest on estimated surface energies, were 0.27 J/m² off (root mean square), but the 24 of a metal on a carbide, nitride or boride, mostly measured as liquid drops and then raised by 28% (the median by which the solid metals' calculated surface energies exceed their liquids' measured surface tensions), were 1.3 J/m² too high on average, and their differences hardly beat predicting none (1.15 against 1.26 J/m²). The work functions of 41 faces, nearly all of elements, were 0.31 eV off, and 0.11 eV too low on average. Works between other compounds, and the distance, are unchecked. About a fifth of the library was added after this comparison: most of its magnets, ordered alloys and semimetals, every crystal of over 24 atoms, and those with Pr, Nd or a noble gas.", "properties": {"work of separation": {"bar": "missed, with an error in a change of 1.18 J/m², against a bar of 0.45 and 1.44 for predicting no change", "least_change_taken_as_resolved": "1.45 J/m²"}, "contact potential": {"bar": "missed, with an error in a change of 0.41 eV, against a bar of 0.30 and 0.82 for predicting no change", "least_change_taken_as_resolved": "0.45 eV"}}}, "warnings": ["Nothing tests how far the two crystals would react in time, or whether this interface could be grown. Other faces, endings or oxygen contents can give very different values."], "caution": "Some of these results are doubtful; see the notes after them.", "substrate": {"formula": "Co2Al9", "space_group": "P2_1/c", "lattice_lengths_A": [6.127, 6.216, 8.448], "face": "(101)", "cells_in_the_ending": 1, "outer_planes_before_relaxing": "Co, Al at 0.5 Å, CoAl at 1.0 Å, Al₂ at 1.3 Å", "on_the_relaxed_bare_face": "each element's outermost atom lies at a depth of 0.0 Å for Al and 0.5 Å for Co", "bare_work_function_eV": 4.3}, "film": {"formula": "ThN", "space_group": "Fm-3m", "lattice_lengths_A": [5.16, 5.16, 5.16], "face": "(111)", "cells_in_the_ending": 1, "outer_planes_before_relaxing": "Th, N at 1.5 Å, Th at 3.0 Å", "on_the_relaxed_bare_face": "each element's outermost atom lies at a depth of 0.0 Å for Th and 1.4 Å for N", "note": "The lattice lengths are the unstrained crystal's, and the bare levels the strained film's.", "bare_work_function_eV": 3.71}, "fit": "6 cells of ThN(111) on 1 of Co₂Al₉(101), with [1-21] along [010], in 67.6 Å² and 103 atoms; the film is strained by −0.7% and −1.7% in the plane and +1.2% along its normal", "values": {"work_of_separation_J_per_m2": 2.86, "shortest_distance_across_A": 2.31, "contact_potential_eV": -0.58}, "standard_errors": {"work_of_separation_J_per_m2": 0.01, "shortest_distance_across_A": 0.05, "contact_potential_eV": 0.05}, "definitions": {"work_of_separation_J_per_m2": "The energy to part the interface into two relaxed slabs, with the film still strained.", "shortest_distance_across_A": "The shortest distance between an atom of the substrate and one of the film.", "contact_potential_eV": "The film's work function less the substrate's, on the bare faces that join.", "standard_errors": "Rough allowances for tied endings or joined cells, a field in a slab, charge in r²SCAN's bands or a semimetal's gap on the k-mesh. They aren't statistical, and leave out the method's own error."}, "search": ["the learned potential PET-MAD, with D3's dispersion, relaxed 96 placings of 6 pairs of endings, and has a work of separation of 3.38 J/m² for this one, against its own bare slabs", "Co₂Al₉ ends, before relaxing and in one cell of its face, in Co, Al at 0.5 Å, CoAl at 1.0 Å, Al₂ at 1.3 Å", "ThN ends, before relaxing and in one cell of its face, in Th, N at 1.5 Å, Th at 3.0 Å"], "other_endings": ["with Co₂Al₉ ending in CoAl, Al₂ at 0.4 Å, Al₂ at 0.7 Å, Al₂ at 1.1 Å, the search's own cells rank 0.15 J/m² behind in the same DFT, and that pair was taken no further", "with Co₂Al₉ ending in Al, CoAl at 0.5 Å, Al₂ at 0.8 Å, Al₂ at 1.2 Å, the search's own cells rank 0.22 J/m² behind in the same DFT, and that pair was taken no further", "another pair of endings ties with the first, in this ranking or in the potential's alone, so its values could have come first"], "bonding": "shortest distance across 2.31 Å (Th–Co, the film's atom first); contacts within 1.17 times their covalent radii and 0.7 Å of both atoms' shortest: Th–Co 8.9 per nm² at 2.31–3.68 Å, Th–Al 25.2 per nm² at 2.91–3.68 Å", "structure": {"cell_A": [[6.216, 0.0, 0.0], [0.0, 10.874, 0.0], [0.0, 0.0, 36.0]], "symbols": "Al Al Al Al Al Al Al Al Co Al Co Al Al Al Al Al Al Al Al Co Al Co Al Al Al Al Al Al Al Al Co Al Co Al Al Al Al Al Al Al Al Co Al Co Al Al Al Al Al Al Al Al Co Al Co N Th N Th N Th N Th N Th N Th N Th N Th N Th N Th N Th N Th N Th N Th N Th N Th N Th N Th N Th N Th N Th N Th N Th N Th", "substrate_atoms": 55, "positions_from_the_learned_potential_A": [[4.85, 1.32, 6.56], [6.15, 9.79, 6.86], [4.0, 4.66, 7.0], [2.47, 2.51, 7.17], [5.48, 7.22, 7.25], [1.45, 5.44, 7.56], [2.73, 10.71, 7.47], [2.0, 8.11, 7.7], [0.67, 0.98, 7.8], [6.19, 3.16, 8.11], [5.52, 5.3, 8.69], [4.32, 9.02, 8.88], [3.41, 6.37, 9.2], [4.93, 0.93, 9.23], [0.71, 9.98, 9.49], [3.83, 3.61, 9.54], [1.74, 1.84, 9.81], [0.27, 7.28, 9.87], [1.18, 4.6, 10.15], [2.4, 8.32, 10.2], [3.1, 10.5, 10.73], [3.83, 1.8, 11.16], [5.03, 5.45, 11.2], [5.98, 2.81, 11.53], [4.42, 8.25, 11.55], [2.4, 6.46, 11.81], [5.51, 0.15, 11.89], [1.31, 9.22, 12.17], [2.88, 3.78, 12.21], [1.89, 1.17, 12.52], [0.74, 4.8, 12.57], [0.01, 7.01, 13.01], [5.47, 9.17, 13.49], [4.3, 1.94, 13.52], [3.32, 10.19, 13.91], [4.96, 4.82, 13.91], [0.65, 2.95, 14.25], [3.78, 7.48, 14.18], [1.7, 5.77, 14.58], [0.22, 0.25, 14.49], [1.16, 8.51, 14.93], [2.38, 1.32, 14.92], [3.09, 3.58, 15.18], [3.82, 5.7, 15.83], [4.96, 9.17, 15.93], [5.86, 6.75, 16.74], [4.39, 1.45, 16.13], [2.6, 10.34, 16.74], [5.52, 4.16, 16.59], [1.79, 2.12, 17.09], [2.85, 7.55, 16.88], [1.94, 5.0, 17.16], [0.8, 8.8, 17.36], [6.21, 0.11, 17.15], [5.79, 2.29, 17.91], [3.26, 7.18, 29.44], [4.29, 5.36, 28.63], [2.22, 5.36, 26.76], [3.26, 7.17, 25.49], [4.27, 5.38, 23.99], [2.21, 5.38, 22.43], [3.32, 7.19, 20.96], [4.22, 5.39, 19.35], [3.26, 10.8, 29.44], [4.29, 8.99, 28.63], [2.22, 8.99, 26.76], [3.26, 10.8, 25.49], [4.29, 8.98, 24.02], [2.25, 8.96, 22.48], [3.35, 10.71, 21.04], [4.39, 8.98, 19.32], [0.16, 8.99, 29.44], [1.18, 7.18, 28.63], [5.33, 7.18, 26.76], [0.15, 8.99, 25.49], [1.18, 7.17, 24.01], [5.3, 7.17, 22.43], [0.14, 8.98, 21.05], [1.2, 7.2, 19.56], [3.26, 3.55, 29.44], [4.29, 1.74, 28.63], [2.22, 1.74, 26.76], [3.26, 3.55, 25.49], [4.3, 1.73, 24.03], [2.23, 1.74, 22.52], [3.3, 3.58, 21.01], [4.2, 1.71, 19.5], [0.16, 1.74, 29.44], [1.18, 10.8, 28.63], [5.33, 10.8, 26.76], [0.15, 1.74, 25.49], [1.2, 10.79, 24.02], [5.32, 10.78, 22.48], [0.1, 1.72, 21.18], [1.27, 10.85, 19.73], [0.16, 5.36, 29.44], [1.18, 3.55, 28.63], [5.33, 3.55, 26.76], [0.15, 5.36, 25.49], [1.19, 3.56, 24.01], [5.28, 3.56, 22.49], [0.02, 5.4, 21.03], [1.09, 3.59, 19.72]], "relaxed_positions_A": [[4.85, 1.32, 6.56], [6.15, 9.79, 6.86], [4.0, 4.66, 7.0], [2.47, 2.51, 7.17], [5.48, 7.22, 7.25], [1.45, 5.44, 7.56], [2.73, 10.71, 7.47], [2.0, 8.11, 7.7], [0.67, 0.98, 7.8], [6.19, 3.16, 8.11], [5.52, 5.3, 8.69], [4.32, 9.02, 8.88], [3.41, 6.37, 9.2], [4.93, 0.93, 9.23], [0.71, 9.98, 9.49], [3.83, 3.61, 9.54], [1.74, 1.84, 9.81], [0.27, 7.28, 9.87], [1.18, 4.6, 10.15], [2.4, 8.32, 10.2], [3.1, 10.5, 10.73], [3.83, 1.8, 11.16], [5.03, 5.45, 11.2], [5.98, 2.81, 11.53], [4.42, 8.25, 11.55], [2.4, 6.46, 11.81], [5.51, 0.15, 11.89], [1.31, 9.22, 12.17], [2.88, 3.78, 12.21], [1.9, 1.17, 12.51], [0.73, 4.81, 12.56], [0.01, 7.01, 13.06], [5.47, 9.17, 13.49], [4.3, 1.95, 13.53], [3.32, 10.2, 13.93], [4.92, 4.81, 13.89], [0.65, 2.96, 14.25], [3.76, 7.49, 14.18], [1.67, 5.76, 14.65], [0.21, 0.26, 14.5], [1.16, 8.5, 14.95], [2.37, 1.34, 14.93], [3.08, 3.59, 15.21], [3.85, 5.73, 15.82], [4.98, 9.18, 15.92], [5.87, 6.77, 16.8], [4.37, 1.44, 16.17], [2.58, 10.33, 16.72], [5.53, 4.17, 16.63], [1.8, 2.15, 17.14], [2.84, 7.56, 16.94], [2.0, 5.01, 17.23], [0.79, 8.81, 17.41], [6.21, 0.12, 17.16], [5.75, 2.27, 17.96], [3.28, 7.18, 29.59], [4.31, 5.37, 28.78], [2.24, 5.37, 26.91], [3.28, 7.18, 25.63], [4.3, 5.39, 24.15], [2.23, 5.38, 22.58], [3.35, 7.2, 21.07], [4.24, 5.38, 19.47], [3.28, 10.81, 29.59], [4.31, 9.0, 28.78], [2.24, 9.0, 26.91], [3.28, 10.81, 25.63], [4.32, 8.99, 24.17], [2.27, 8.97, 22.58], [3.34, 10.73, 21.11], [4.43, 8.98, 19.38], [0.18, 9.0, 29.59], [1.2, 7.18, 28.78], [5.35, 7.18, 26.91], [0.17, 8.99, 25.63], [1.19, 7.19, 24.16], [5.33, 7.19, 22.56], [0.15, 8.99, 21.09], [1.23, 7.18, 19.66], [3.28, 3.56, 29.59], [4.31, 1.75, 28.78], [2.24, 1.75, 26.91], [3.28, 3.56, 25.63], [4.33, 1.73, 24.17], [2.25, 1.76, 22.64], [3.36, 3.59, 21.05], [4.25, 1.67, 19.61], [0.18, 1.75, 29.59], [1.2, 10.81, 28.78], [5.35, 10.81, 26.91], [0.17, 1.74, 25.63], [1.21, 10.79, 24.17], [5.35, 10.79, 22.59], [0.11, 1.75, 21.24], [1.27, 10.83, 19.76], [0.18, 5.37, 29.59], [1.2, 3.56, 28.78], [5.35, 3.56, 26.91], [0.17, 5.37, 25.63], [1.19, 3.56, 24.17], [5.31, 3.56, 22.62], [0.01, 5.39, 21.13], [1.11, 3.59, 19.81]], "largest_force_eV_per_A": 0.037}, "notes_on_the_results": {"warnings": ["Alone, the slab of Co₂Al₉ has rearranged, moving an atom of Co by 2.2 Å. Its bare levels are that slab's, and the work is measured against it.", "The method joins the film to the table's slab again only where under 0.5 J/m² of work is left, so this joined cell is the search's own, and may not be the lowest. A lower one would have a higher work, and could have another line-up and dipole.", "The comparison with measurements had each search's own bare slabs and joined cell, so it doesn't test a work that is found this way."]}, "run_times": ["structure search with the learned potential PET-MAD and D3 (103 atoms): 309 s on 16 vCPUs (AMD EPYC).", "r²SCAN+rVV10 relaxation of a slab in our DFT code, 6 runs (55 to 103 atoms): 70 to 518 s each on 16 vCPUs (Intel Xeon).", "r²SCAN+rVV10 single point of a slab in our DFT code, 6 runs (55 to 103 atoms): 30 to 223 s each on 16 vCPUs (AMD EPYC, Intel Xeon).", "r²SCAN+rVV10 relaxation of a slab in our DFT code (48 atoms): 539 s on 16 vCPUs (Intel Xeon).", "r²SCAN+rVV10 single point of a slab in our DFT code (48 atoms): 135 s on 16 vCPUs (AMD EPYC).", "r²SCAN+rVV10 single point of the table's slab in our DFT code (55 atoms): 73 s on 16 vCPUs (Intel Xeon)."]}